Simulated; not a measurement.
{"formula": "FrTl3Br8", "space_group": "P-3m1", "property": "electric field gradients and quadrupole couplings", "method": {"name": "r²SCAN+rVV10", "program": "dft", "known_error": "In our tests on 74 crystals, 83 quadrupole couplings of various elements lay typically 10% from the measured ones, and within 25% four times in five, though small ones can be far off."}, "notes": ["The gradients are for atoms at rest. Vzz is the tensor's principal value of largest size. A coupling is the size of eQVzz/h, for the isotope's tabulated quadrupole moment Q (Stone, IAEA, INDC(NDS)-0833, 2021). A site's number counts its element's sites in the structure's order.", "Spin–orbit coupling is left out, which can move the gradients at and beside Tl. In our tests it moved some heavy elements' by next to nothing, and Bi's in Bi₂Se₃ by over half.", "The remaining notes are on the crystal's structure and ground state.", "Nearly all the compounds of Fr from which the hull is built are copies of like elements' compounds, so a missing competing phase is likelier than usual.", "The gap of a halide in r²SCAN+rVV10 is typically 25 to 35% too narrow, by our tests."], "structure": {"cell": {"a": 7.96, "c": 10.768}, "sites": [["Fr", "1a", 0, 0, 0], ["Tl", "1b", 0, 0, 0.5], ["Tl", "2d", "1/3", "2/3", 0.1901], ["Br", "2d", "1/3", "2/3", 0.9516], ["Br", "6i", 0.1583, 0.8417, 0.2793]], "relaxed_in": "r²SCAN+rVV10", "starting_structure": "a guess, made by putting other elements into another crystal's structure, with its cell estimated from like compounds, by learned potentials and a fit to DFT's volumes"}, "values": {"sites": {"Fr": {"Vzz_1e21_V_per_m2": -17.7, "asymmetry": 0.0}, "Tl1": {"Vzz_1e21_V_per_m2": -6.72, "asymmetry": 0.0}, "Tl2": {"Vzz_1e21_V_per_m2": -7.28, "asymmetry": 0.0}, "Br1": {"Vzz_1e21_V_per_m2": 48.6, "asymmetry": 0.0, "Vzz_axis": "along c (towards a neighbouring Tl)", "isotope": "79Br", "quadrupole_coupling_size_MHz": 363, "highest_NQR_line_MHz": 181}, "Br2": {"Vzz_1e21_V_per_m2": 43.9, "asymmetry": 0.14, "Vzz_axis": "towards a neighbouring Tl", "isotope": "79Br", "quadrupole_coupling_size_MHz": 328, "highest_NQR_line_MHz": 164}}}, "ground_state": {"method": "r²SCAN+rVV10", "program": "dft", "energy_above_hull_meV_per_atom": 94, "magnetic_order": "none"}, "notes_on_the_results": {"notes": ["By Löwdin's projections, Br1's p orbital along the axis of Vzz holds 1.50 electrons, and the two across it 1.93 each on average; Br2's p orbital along the axis of Vzz holds 1.52 electrons, and the two across it 1.92 each on average. These counts move charge from anions to cations, so they compare only between sites with like neighbours, and to about 0.03 electron. In our tests such counts followed large changes of a gradient, but not always those of about 10%.", "We haven't compared a gradient at Fr, Tl1 and Tl2 with measurement, so the known error doesn't cover it."]}, "run_times": {"this_property": ["r²SCAN+rVV10 single point with electric field gradients (12 atoms, 100 k-points): 36 s on 4 vCPUs (Intel Xeon).", "r²SCAN+rVV10 single point (12 atoms, 100 k-points): 52 s on 4 vCPUs (Intel Xeon).", "Together these used 5.9 vCPU-minutes."]}}